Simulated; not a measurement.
{"formula": "Na6CaCl8", "space_group": "Fm-3m", "property": "orbital make-up of the electronic states", "method": {"name": "r²SCAN, with Löwdin's projections of the states", "program": "our DFT code", "known_error": "In our tests on 61 crystals, our DFT code and VASP agreed within 0.05 eV on a centre and 1 point on a share nine times in ten, but another choice of orbitals often changes a share by 10 to 60% of itself, and typically moves a centre by 0.1 eV, or by 0.3 for an early metal's d and 0.7 for a metal's p."}, "notes": ["Our DFT code projects the states on free atoms' orbitals, made orthogonal by Löwdin's method, and our own script averages over energy, so counts and shares are approximate.", "A shell's centre is the mean energy of the middle 80% of its filled states, over all its element's atoms, and its marks are the means around their 10% and 90% points. Its count includes its share of the bonds, so a formally empty shell has one too.", "Energies are from the valence-band top, and states are counted down to −17 eV. A shell may have gaps between its marks, so its centre is a mean and needn't be a level. Weight in a distant band can pull a mark far out, and the centre too.", "The shares of the highest filled and the lowest empty state are means over any states that are degenerate with them. Those within 0.3 eV can differ, since a flatter band nearby can outweigh that state.", "The empty d shell of Ca is projected on for the shares, and not for the counts.", "The d shell of Ca is wide enough to take in part of the neighbours' states, so its weight in the filled states can be too high.", "The remaining notes are on the crystal's structure and ground state.", "The gap of a halide in r²SCAN is typically 25 to 35% too narrow, by our tests."], "caution": "Some of these results are doubtful; see the notes after them.", "structure": {"cell": {"a": 11.278}, "sites": [["Na", "24d", 0, 0.25, 0.25], ["Ca", "4a", 0, 0, 0], ["Cl", "8c", 0.25, 0.25, 0.25], ["Cl", "24e", 0.2408, 0, 0]], "relaxed_in": "r²SCAN", "starting_structure": "a calculated one from the Alexandria database"}, "values": {"filled_shells": {"Cl 3p": {"electrons_per_atom": 5.8, "centre_eV": -0.79, "lower_mark_eV": -1.6, "upper_mark_eV": -0.2}}, "shares_within_0.3_eV_of_the_valence_band_top_percent": {"Cl 3p": 99, "the rest": 1}, "shares_within_0.3_eV_of_the_conduction_band_bottom_percent": {"Cl 3p": 2, "the rest": 98}, "shares_of_the_highest_filled_state_percent": {"Cl 3p": 100}, "shares_of_the_lowest_empty_state_percent": {"the rest": 100}}, "ground_state": {"method": "r²SCAN", "program": "our DFT code", "energy_above_hull_meV_per_atom": 5, "magnetic_order": "none"}, "notes_on_the_results": {"notes": ["The rest of the states lies in shells that aren't named, such as most elements' outer s, or in no orbital, as between the atoms. At the conduction-band bottom it is so large that the named shells are a poor description. Most metals' empty p shells aren't projected on, so their neighbours' counts and shares take in part of that weight."]}, "run_times": {"this_property": ["Our DFT code, r²SCAN single point with density of states, 2 runs (15 atoms, 4×4×4 k-mesh, 9×9×9 k-mesh for the density of states): 11 to 12 s each on 16 vCPUs (Intel Xeon).", "Of these, the runs added for the analysis of the shells (methods run: r²SCAN) used 2.9 vCPU-minutes.", "Of these, the runs added for the analysis of the band edges (methods run: r²SCAN) used 3.2 vCPU-minutes.", "A calculation may also rest on runs that weren't added for it."]}}